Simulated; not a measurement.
{"formula": "Zr5CoSn3", "space_group": "P6_3/mcm", "property": "Mössbauer parameters", "of": {"nucleus": "119Sn"}, "method": {"name": "r²SCAN", "program": "dft", "known_error": "In our tests its isomer shifts missed 27 measured ones by 0.12 mm/s on average, and its splittings were typically a quarter off, and too large for tin(II)."}, "notes": ["The parameters are for atoms at rest. Velocities are for the γ ray of 23.87 keV. The splitting has the sign of eQVzz, for the excited level's tabulated quadrupole moment Q of −132 mb (Stone, IAEA, INDC(NDS)-0833, 2021).", "The hyperfine field rests on the calculated magnetic order, leaves out its orbital and dipolar parts, and isn't given as a value. At Sb in Pd₂MnSb it was 15% too large (Phys. Rev. C 13, OSTI 7362589).", "The isomer shift is against CaSnO₃ or SnO₂, from the density at the nucleus by a straight line that is fitted to the measured shifts of 27 sites. How well it ranks similar crystals hasn't been tested.", "Spin–orbit coupling is left out, which can move the gradients at and beside Sn. In our tests it moved some heavy elements' by next to nothing, and Bi's in Bi₂Se₃ by over half.", "The gradients are those of the magnetic state, whose order, uneven filling of the orbitals or slight distortion can give a site a gradient or an asymmetry that the structure's symmetry forbids.", "The remaining notes are on the crystal's structure and ground state.", "r²SCAN puts the magnetic metals Cr, Fe and Co too low in energy beside many of their compounds, so one that has been made can seem unstable, most of all where that element is among its competing phases.", "r²SCAN can give a metal moments that are too large, or that the real one lacks, and can choose the wrong order."], "structure": {"cell": {"a": 8.66, "c": 5.847}, "sites": [["Zr", "4d", "1/3", "2/3", 0], ["Zr", "6g", 0.2526, 0, 0.25], ["Co", "2b", 0, 0, 0], ["Sn", "6g", 0.6075, 0, 0.25]], "relaxed_in": "r²SCAN", "starting_structure": "a guess, made by putting other elements into a known structure and scaling its cell"}, "values": {"sites": {"Sn": {"isomer_shift_mm_per_s": 1.71, "quadrupole_splitting_mm_per_s": 1.03, "Vzz_1e21_V_per_m2": -11.4, "asymmetry": 0.77, "Vzz_axis": "at right angles to c", "contact_hyperfine_field_T": null}}}, "ground_state": {"method": "r²SCAN", "program": "dft", "energy_above_hull_meV_per_atom": 1, "magnetic_order": "ferromagnetic"}, "notes_on_the_results": {"notes": ["At Sn the calculation gives a contact hyperfine field of +3.2 T, counted as positive along the crystal's net spin moment.", "By Löwdin's projections, Sn's valence shell holds 1.34 s and 3.15 p electrons, of which the p orbital along the axis of Vzz holds 1.12 electrons, and the two across it 1.02 each on average. These counts move charge from anions to cations, so they compare only between sites with like neighbours, and to about 0.03 electron. In our tests an imbalance of under 0.2 electron followed the gradient poorly. In a few test crystals an s electron was worth about +3.6 mm/s of shift, and a p electron −0.4."]}, "run_times": {"this_property": ["r²SCAN single point with electric field gradients, 2 runs (18 atoms, spin-polarised): 55 s (324 k-points) and 87 s (704 k-points) on 16 vCPUs (Intel Xeon).", "r²SCAN single point (18 atoms, 432 k-points, spin-polarised): 2.4 min on 16 vCPUs (Intel Xeon).", "Together these used 75 vCPU-minutes."]}}